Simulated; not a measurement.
{"formula": "CaPbBi2O6", "space_group": "R3", "property": "band gap", "method": {"name": "HSE06, without phonons or spin–orbit coupling, but for the values that name the coupling", "program": "dft", "known_error": "In our tests on 56 compounds of Tl, Pb or Bi, HSE06 without spin–orbit coupling missed the measured gap by 0.5 eV on average, and was usually too wide."}, "notes": ["HSE06's band edges were sought on its k-mesh, at points where the ground state's bands lie at or near their edges, and where its own levels pointed to a narrower gap. So a place that symmetry doesn't fix is usually taken from those bands, and is only rough.", "The change that spin–orbit coupling makes to the gap is from HSE06 made self-consistent with it.", "In our tests on 16 gaps under 4 eV, HSE06 with the coupling was 0.2 eV narrower than measured on average, and it can be 1 eV narrower in an ionic crystal.", "Coordinates of k are in the reciprocal axes of the conventional cell."], "structure": {"cell": {"a": 5.996, "c": 14.999}, "sites": [["Ca", "3a", 0, 0, 0], ["Pb", "3a", 0, 0, 0.4949], ["Bi", "3a", 0, 0, 0.2846], ["Bi", "3a", 0, 0, 0.7817], ["O", "9b", 0.0804, 0.6915, 0.0549], ["O", "9b", 0.0845, 0.3615, 0.5524]], "relaxed_in": "r²SCAN", "starting_structure": "a calculated one from the Alexandria database"}, "values": {"band_gap_eV": 3.44, "gap_type": "indirect", "valence_top_at": "near k = (0, 0, 0.91)", "conduction_bottom_at": "zone-boundary point k = (0, 0.5, 1)", "least_direct_gap_eV": 3.51, "least_direct_gap_at": "near k = (0.19, −0.14, 0.62)", "band_gap_with_spin_orbit_eV": 3.25, "least_direct_gap_with_spin_orbit_eV": 3.32}, "ground_state": {"method": "r²SCAN", "program": "dft", "energy_above_hull_meV_per_atom": 29, "band_gap_eV": 2.6, "band_gap_with_spin_orbit_eV": 2.47, "magnetic_order": "none"}, "run_times": {"this_property": ["HSE06 single point with band energies, 2 runs (10 atoms): 14 s (3×3×3 k-mesh, bands at 5 k-points) and 15 s (4×4×4 k-mesh, bands at 2 k-points) on 16 vCPUs.", "HSE06+SOC single point with band energies (10 atoms, 3×3×3 k-mesh, bands at 5 k-points): 3.0 min on 16 vCPUs (Intel Xeon).", "Together these used 56 vCPU-minutes."]}}